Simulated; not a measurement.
{"material": "amorphous SiO₂/largely crystalline HfO₂ with an oxide layer of 50% Sc and 50% Te", "family": "dipole layers between amorphous silica and largely crystalline hafnia", "design": {"dopant": "Sc", "codopant": "Te", "share": 50}, "added_cations_1e14_per_cm2": {"Sc": 3.63, "Te": 3.63}, "method": "Learned potentials made this structure. NEP89 quenched the two films, and PET-MAD relaxed them, and then, with every mass set to 25 u, melted the middle of the stack at 5000 K, held it at 3200 K for 4.5 ps, cooled it to 1400 K in 9 ps and then to 100 K, and relaxed it. r²SCAN at 500 eV (PAW, Γ point, dipole correction) then relaxed it for up to 12 steps, towards 0.12 eV/Å. Atoms tagged 0 stayed where the potentials put them, and those tagged 2 moved as one body. The undoped stacks' and crystalline oxides' values were calculated beforehand in the DFT code, with the same PAW files. A threshold shift is the vacuum step of a blank, which is the same stack with a layer of HfO₂, less this stack's.", "check_against_measurements": "This method missed its check: for six elements, differences between mean shifts were 0.32 V off, where 0.25 was allowed and predicting no change gives 0.44. That supports a large change's direction, and not its size. The other quantities are unchecked. Measured with Sc alone, in other stacks: −0.05 V for a whole film of its oxide, with fixed charge taken out (Adachi et al., ECS Transactions 11(4), 157, 2007). No measured shift was compared for Te.", "limits": "There is no silicon channel, gate metal or fixed charge, and the layer was put at the interface by hand. The potentials have no explicit long-range electrostatics. PET-MAD's energies favour large dipoles more than r²SCAN's do, so it probably exaggerates differences between layers. The slab's free faces can set its gap. The melt's height is fixed by an assumed volume for each oxide, which the added thickness mostly repeats.", "note": "This is one small glass. Its step scatters from glass to glass by 0.6 to 1.2 V, depending on the layer, so only the mean of many is a prediction. A state's shares are as the DFT code divides it among the atoms, and another division would give other shares.", "zero_of_the_shifts": "The blank only adds HfO₂ to HfO₂, which should shift nothing, yet its vacuum step lies 0.26 ± 0.05 V from that of the stack with no layer, for an unknown cause. So the zero of these shifts is unsure by about that much, and those from the blank were mostly more negative than the measured ones.", "threshold_shift_of_all_cells_V": {"mean": -0.511, "standard_error": 0.065, "cells": 126, "mean_from_the_stack_with_no_layer": -0.248}, "r2SCAN": {"vacuum_step_hafnia_less_silica_eV": -0.901, "slab_gap_eV": 3.139, "highest_filled_state_shares": {"Si": 0.0, "O": 0.95, "Hf": 0.05, "Sc": 0.0, "Te": 0.0}, "lowest_empty_state_shares": {"Si": 0.0, "O": 0.44, "Hf": 0.06, "Sc": 0.01, "Te": 0.49}, "threshold_shift_V": -0.725, "largest_force_left_eV_per_angstrom": 0.042, "dopants": {"Sc": {"effective_coordination_number": 5.47, "oxygen_bond_angstrom": 2.117, "share_of_its_oxygens_on_Si": 0.31, "share_of_its_oxygens_on_Hf": 0.56}, "Te": {"effective_coordination_number": 3.12, "oxygen_bond_angstrom": 1.906, "share_of_its_oxygens_on_Si": 0.0, "share_of_its_oxygens_on_Hf": 0.85}}, "Si_O_Si_bridges": 45, "oxygens_on_one_Si": 6, "O_O_bonds": 0}, "structure_from_the_learned_potentials": {"cell_angstrom": [10.5, 10.5, 29.0], "elements": "Si Si O O Si O O Si O Si Si Si O O O O Si Si O O O O Si O O O O O Si O Si O O O O O Si O Si O Si O O O O O O O O O Si O Si Si Si Si O Si O O O O O Si Si O O O O O O Si O O O O O O Hf O O O O O Hf O O Hf O Hf O O Hf O O O Hf Hf O Hf Hf O O Hf O O O O Hf Hf O Hf Hf Hf O O O O Hf O O O O O O O Hf O Hf Hf O O Hf O O O O Hf Hf Hf O Hf O O O Sc O Te O O Sc Te O O O O O Sc O O Te O O O Sc Te", "tags": "1001111011100101110100101010010110101001110001111110100011100001001110101122122121122222211111211212222112122221212111122211111121222121212111221111111111111111111111", "positions_angstrom": [[6.872, 5.657, 13.189], [10.06, 7.42, 6.184], [2.42, 7.739, 7.323], [3.816, 7.975, 9.537], [0.722, 0.293, 12.208], [0.737, 3.441, 9.405], [6.285, 5.707, 9.939], [6.4, 3.985, 6.731], [5.591, 10.173, 10.547], [2.912, 2.039, 12.744], [8.091, 2.363, 11.377], [7.18, 6.887, 5.878], [9.618, 8.591, 7.236], [4.094, 1.252, 11.912], [2.889, 2.609, 8.247], [0.692, 9.079, 9.461], [0.582, 3.495, 11.015], [7.461, 4.678, 9.473], [6.654, 5.325, 5.788], [0.261, 5.018, 11.531], [2.307, 5.9, 5.527], [6.117, 7.909, 5.147], [5.074, 5.209, 10.908], [0.992, 3.598, 6.721], [4.191, 4.237, 9.928], [8.722, 7.001, 5.318], [9.694, 7.411, 11.0], [6.251, 1.048, 8.295], [8.091, 9.01, 7.601], [5.767, 4.673, 12.332], [3.432, 8.661, 8.173], [1.275, 0.682, 10.654], [1.925, 0.806, 13.202], [0.709, 1.144, 8.168], [7.276, 3.396, 10.433], [4.889, 4.062, 7.3], [9.4, 5.846, 11.206], [2.571, 5.163, 8.001], [4.986, 8.916, 5.772], [1.801, 7.244, 11.013], [1.407, 0.014, 9.119], [0.613, 9.187, 12.165], [0.806, 8.001, 5.28], [0.138, 6.085, 6.945], [6.625, 2.439, 6.15], [1.78, 0.733, 16.521], [7.828, 0.972, 10.61], [8.315, 5.607, 12.392], [9.678, 2.736, 11.352], [8.884, 5.342, 9.766], [3.347, 7.677, 11.028], [2.778, 10.134, 8.166], [0.55, 8.244, 10.864], [1.266, 2.675, 8.056], [3.678, 4.028, 8.367], [6.469, 0.862, 6.67], [4.189, 6.409, 11.501], [4.728, 10.232, 11.933], [5.467, 9.814, 13.295], [7.447, 4.266, 7.93], [7.717, 10.283, 6.614], [4.834, 8.659, 7.379], [3.55, 8.438, 5.086], [6.807, 0.202, 9.621], [1.484, 5.181, 6.775], [7.299, 7.582, 7.364], [1.911, 3.032, 11.863], [7.728, 9.47, 9.093], [9.884, 0.735, 12.969], [5.354, 0.035, 5.745], [3.554, 9.067, 11.829], [2.321, 7.546, 5.708], [4.603, 4.136, 15.999], [7.604, 2.716, 15.66], [3.701, 4.389, 23.863], [6.146, 7.883, 23.911], [7.942, 0.913, 20.311], [6.466, 6.131, 22.099], [7.582, 0.884, 22.379], [2.693, 7.828, 20.296], [3.745, 6.128, 21.902], [9.487, 5.614, 15.844], [7.953, 7.916, 19.972], [8.999, 9.631, 21.902], [7.583, 4.382, 22.385], [8.953, 7.884, 23.86], [3.7, 0.884, 23.854], [2.334, 7.88, 22.38], [6.141, 0.879, 23.904], [4.045, 6.07, 19.818], [1.34, 8.273, 16.607], [7.494, 6.098, 17.995], [4.114, 9.658, 19.881], [3.863, 9.569, 15.63], [8.947, 0.886, 23.855], [7.03, 8.503, 15.766], [5.241, 8.248, 14.586], [10.247, 6.131, 23.488], [5.19, 7.209, 16.64], [2.334, 4.383, 22.385], [4.999, 9.629, 23.482], [6.464, 2.634, 22.096], [1.219, 9.632, 22.101], [1.251, 0.765, 18.628], [2.962, 6.304, 18.107], [6.145, 4.378, 23.914], [9.673, 0.935, 18.432], [8.993, 2.637, 21.902], [4.996, 6.13, 23.49], [2.331, 0.883, 22.383], [3.744, 2.639, 21.904], [8.804, 6.022, 19.599], [7.586, 7.881, 22.384], [3.69, 5.87, 16.156], [1.215, 6.131, 22.093], [8.928, 8.526, 17.554], [0.219, 6.494, 19.244], [0.336, 9.464, 19.348], [8.827, 2.644, 19.606], [8.951, 4.389, 23.86], [3.747, 9.629, 21.898], [1.214, 2.632, 22.093], [0.452, 2.708, 19.556], [10.392, 3.206, 14.743], [4.859, 1.833, 17.849], [2.415, 4.522, 20.193], [4.134, 2.472, 19.67], [7.429, 2.774, 18.155], [10.246, 9.631, 23.49], [6.611, 7.912, 17.887], [0.896, 7.879, 23.91], [0.89, 0.883, 23.912], [4.996, 2.632, 23.489], [9.468, 4.339, 18.33], [0.894, 4.379, 23.91], [7.939, 4.377, 20.35], [3.703, 7.882, 23.853], [6.674, 1.308, 17.045], [10.245, 2.632, 23.487], [8.769, 9.823, 19.435], [8.476, 0.315, 15.755], [1.497, 7.935, 18.647], [6.47, 9.63, 22.091], [8.993, 6.134, 21.902], [7.536, 2.388, 12.919], [3.707, 2.312, 16.21], [3.587, 2.745, 14.013], [0.346, 5.026, 14.705], [5.418, 1.509, 15.457], [3.702, 6.964, 14.528], [8.035, 4.436, 16.784], [8.866, 8.969, 15.729], [1.805, 4.945, 15.915], [5.106, 0.804, 20.159], [2.766, 9.681, 18.425], [2.519, 0.956, 20.232], [2.525, 2.707, 18.123], [8.967, 1.857, 14.326], [5.171, 7.858, 19.39], [4.941, 4.35, 19.627], [2.027, 9.637, 15.449], [6.916, 9.986, 18.15], [6.363, 7.155, 13.334], [6.934, 4.903, 14.609], [5.916, 3.129, 14.336], [1.222, 4.215, 18.647]]}, "structure_after_r2SCAN": {"cell_angstrom": [10.5, 10.5, 29.0], "elements": "Si Si O O Si O O Si O Si Si Si O O O O Si Si O O O O Si O O O O O Si O Si O O O O O Si O Si O Si O O O O O O O O O Si O Si Si Si Si O Si O O O O O Si Si O O O O O O Si O O O O O O Hf O O O O O Hf O O Hf O Hf O O Hf O O O Hf Hf O Hf Hf O O Hf O O O O Hf Hf O Hf Hf Hf O O O O Hf O O O O O O O Hf O Hf Hf O O Hf O O O O Hf Hf Hf O Hf O O O Sc O Te O O Sc Te O O O O O Sc O O Te O O O Sc Te", "tags": "1001111011100101110100101010010110101001110001111110100011100001001110101122122121122222211111211212222112122221212111122211111121222121212111221111111111111111111111", "positions_angstrom": [[6.924, 5.826, 13.072], [10.06, 7.42, 6.184], [2.42, 7.739, 7.323], [3.804, 8.003, 9.549], [0.778, 0.385, 12.148], [0.699, 3.502, 9.329], [6.256, 5.781, 9.865], [6.4, 3.985, 6.731], [5.608, 10.145, 10.445], [2.985, 2.152, 12.546], [8.124, 2.439, 11.283], [7.18, 6.887, 5.878], [9.618, 8.591, 7.236], [4.086, 1.293, 11.683], [2.889, 2.609, 8.247], [0.718, 9.107, 9.462], [0.588, 3.579, 10.931], [7.466, 4.787, 9.429], [6.654, 5.325, 5.788], [0.267, 5.106, 11.398], [2.307, 5.9, 5.527], [6.117, 7.909, 5.147], [5.086, 5.244, 10.862], [0.992, 3.598, 6.721], [4.215, 4.231, 9.915], [8.722, 7.001, 5.318], [9.722, 7.527, 11.02], [6.251, 1.048, 8.295], [8.091, 9.01, 7.601], [5.841, 4.765, 12.273], [3.432, 8.661, 8.173], [1.328, 0.737, 10.604], [1.984, 0.97, 13.097], [0.709, 1.144, 8.168], [7.323, 3.508, 10.387], [4.889, 4.062, 7.3], [9.416, 5.96, 11.111], [2.571, 5.163, 8.001], [4.986, 8.916, 5.772], [1.826, 7.293, 11.058], [1.431, 0.03, 9.1], [0.728, 9.273, 12.165], [0.806, 8.001, 5.28], [0.138, 6.085, 6.945], [6.625, 2.439, 6.15], [1.819, 0.895, 16.178], [7.838, 1.042, 10.544], [8.366, 5.684, 12.304], [9.712, 2.794, 11.288], [8.866, 5.524, 9.665], [3.376, 7.707, 11.052], [2.778, 10.134, 8.166], [0.601, 8.314, 10.882], [1.266, 2.675, 8.056], [3.678, 4.028, 8.367], [6.469, 0.862, 6.67], [4.17, 6.398, 11.474], [4.776, 10.311, 11.825], [5.612, 10.036, 13.152], [7.447, 4.266, 7.93], [7.717, 10.283, 6.614], [4.834, 8.659, 7.379], [3.55, 8.438, 5.086], [6.84, 0.212, 9.592], [1.484, 5.181, 6.775], [7.299, 7.582, 7.364], [1.955, 3.14, 11.704], [7.78, 9.484, 9.093], [9.93, 0.796, 12.883], [5.354, 0.035, 5.745], [3.648, 9.085, 11.863], [2.321, 7.546, 5.708], [4.692, 4.281, 15.731], [7.725, 2.926, 15.424], [3.821, 4.622, 23.507], [6.267, 8.116, 23.554], [8.052, 1.142, 19.96], [6.586, 6.364, 21.742], [7.703, 1.116, 22.022], [2.806, 8.06, 19.95], [3.866, 6.361, 21.546], [9.605, 5.834, 15.565], [8.056, 8.14, 19.641], [9.12, 9.864, 21.545], [7.704, 4.615, 22.028], [9.074, 8.116, 23.503], [3.82, 1.117, 23.497], [2.455, 8.113, 22.024], [6.262, 1.112, 23.547], [4.154, 6.307, 19.477], [1.4, 8.448, 16.297], [7.599, 6.322, 17.685], [4.223, 9.898, 19.53], [3.905, 9.777, 15.326], [9.068, 1.118, 23.499], [7.135, 8.704, 15.464], [5.3, 8.429, 14.373], [10.368, 6.364, 23.131], [5.294, 7.403, 16.345], [2.455, 4.615, 22.028], [5.12, 9.862, 23.126], [6.585, 2.866, 21.74], [1.34, 9.865, 21.744], [1.354, 0.973, 18.278], [3.061, 6.537, 17.773], [6.266, 4.611, 23.558], [9.776, 1.16, 18.094], [9.114, 2.869, 21.546], [5.117, 6.363, 23.134], [2.452, 1.116, 22.026], [3.865, 2.872, 21.548], [8.924, 6.251, 19.271], [7.706, 8.114, 22.028], [3.798, 6.029, 15.878], [1.336, 6.364, 21.737], [9.037, 8.747, 17.232], [0.335, 6.72, 18.93], [0.445, 9.687, 19.013], [8.941, 2.873, 19.284], [9.072, 4.622, 23.504], [3.868, 9.862, 21.542], [1.335, 2.865, 21.737], [0.567, 2.926, 19.213], [10.501, 3.488, 14.397], [4.964, 2.016, 17.558], [2.503, 4.752, 19.84], [4.239, 2.687, 19.351], [7.512, 3.02, 17.874], [10.367, 9.863, 23.133], [6.726, 8.126, 17.592], [1.017, 8.112, 23.554], [1.011, 1.116, 23.555], [5.117, 2.864, 23.133], [9.587, 4.562, 18.02], [1.015, 4.612, 23.554], [8.049, 4.61, 20.004], [3.824, 8.115, 23.496], [6.801, 1.516, 16.791], [10.366, 2.865, 23.131], [8.889, 10.044, 19.116], [8.568, 0.514, 15.512], [1.595, 8.147, 18.324], [6.591, 9.863, 21.734], [9.114, 6.366, 21.545], [7.58, 2.495, 12.807], [3.811, 2.44, 15.933], [3.728, 2.882, 13.751], [0.457, 5.297, 14.419], [5.555, 1.668, 15.204], [3.761, 7.148, 14.277], [8.115, 4.674, 16.488], [8.95, 9.184, 15.412], [1.918, 5.137, 15.597], [5.219, 1.033, 19.854], [2.864, 9.901, 18.076], [2.639, 1.171, 19.878], [2.623, 2.895, 17.782], [9.084, 2.082, 14.157], [5.276, 8.08, 19.072], [5.021, 4.58, 19.269], [2.077, 9.79, 15.135], [7.006, 10.19, 17.856], [6.401, 7.321, 13.087], [7.0, 5.142, 14.517], [6.004, 3.311, 14.139], [1.335, 4.416, 18.299]]}, "run_times": ["melt and quench of 2 cells with the learned potential PET-MAD, 64 runs (166 atoms): 2,055 to 4,814 s each on 4 vCPUs (AMD EPYC, Intel Xeon).", "r²SCAN relaxation, 128 runs (166 atoms): 116 to 928 s each on 16 vCPUs (AMD EPYC, Intel Xeon).", "HSE06 single point, 4 runs (166 atoms): 445 to 542 s each on 16 vCPUs (AMD EPYC)."]}